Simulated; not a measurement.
{"formula": "CsPaBr6", "space_group": "R-3m", "property": "band gap", "method": {"name": "HSE06, without phonons or spin–orbit coupling, but for the values that name the coupling", "program": "dft", "known_error": "In our three tests on gaps that end in an empty f level, HSE06 without spin–orbit coupling lay 0 to 1.1 eV above the measured optical gap."}, "notes": ["The change that spin–orbit coupling makes to the gap is from HSE06 made self-consistent with it.", "Coordinates of k are in the reciprocal axes of the conventional cell.", "The remaining notes are on the crystal's structure and ground state.", "Few compounds of Pa have been made, so a missing competing phase is likelier than usual."], "caution": "The crystal's structure or ground state is in some doubt; see the notes after the results.", "structure": {"cell": {"a": 7.46, "c": 20.387}, "sites": [["Cs", "3a", 0, 0, 0], ["Pa", "3b", 0, 0, 0.5], ["Br", "18h", 0.1702, 0.8298, 0.4229]], "relaxed_in": "r²SCAN+rVV10", "starting_structure": "a calculated one from the Open Quantum Materials Database"}, "values": {"band_gap_eV": 3.35, "gap_type": "direct", "valence_top_at": "zone-boundary point k = (0, 0, 1.5)", "conduction_bottom_at": "zone-boundary point k = (0, 0, 1.5)", "least_direct_gap_eV": 3.35, "band_gap_with_spin_orbit_eV": 3.1, "least_direct_gap_with_spin_orbit_eV": 3.1}, "ground_state": {"method": "r²SCAN+rVV10", "program": "dft", "energy_above_hull_meV_per_atom": 63, "band_gap_eV": 2.18, "band_gap_with_spin_orbit_eV": 1.97, "magnetic_order": "none"}, "notes_on_the_results": {"notes": ["The remaining notes are on the crystal's structure and ground state.", "The crystal lies 63 meV per atom above another structure of this formula, one built by analogy with a form of CsTaI₆, in space group C2/c."]}, "run_times": {"this_property": ["HSE06 single point with band energies, 2 runs (8 atoms): 12 s (16 k-points, bands at 1 k-point) and 28 s (3×3×3 k-mesh, bands at 3 k-points) on 16 vCPUs (AMD EPYC).", "HSE06+SOC single point with band energies (8 atoms, 16 k-points, bands at 1 k-point): 69 s on 16 vCPUs (AMD EPYC).", "Together these used 29 vCPU-minutes."]}}